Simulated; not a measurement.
{"formula": "Cr2Ni5Ru", "space_group": "Immm", "property": "Bader charges", "method": {"name": "r²SCAN, with Bader's analysis of the density", "program": "our DFT code", "known_error": "In our tests on over 100 crystals, our DFT code's and VASP's mean charges of an element differed by 0.01 e in the median, and by about 0.3 e at most, in perchlorates, where our DFT code's match a calculation with all the electrons."}, "notes": ["Sites are numbered by element in the order of the structure's list, and are given only where an element's atoms differ by 0.05 e or more.", "A Bader charge is not an oxidation state: in a salt it's usually smaller, and in an alloy it also counts how the atoms share the space.", "Our own script averages the atoms' charges, and gives any maximum of the density on a bond between two like atoms of a non-metal or metalloid to those atoms.", "Electrons between the atoms, as in an electride, count as an atom's unless the density has a maximum there.", "The remaining notes are on the crystal's structure and ground state.", "r²SCAN puts the magnetic metals Cr, Fe and Co too low in energy beside many of their compounds, so one that has been made can seem unstable, most of all where that element is among its competing phases.", "r²SCAN can give a metal moments that are too large, or that the real one lacks, and can choose the wrong order."], "caution": "The crystal's structure or ground state is in some doubt; see the notes after the results.", "values": {"mean_charges_e": {"Cr": 0.7, "Ni": -0.22, "Ru": -0.28}, "charges_of_unlike_sites_e": {"Ni1": -0.08, "Ni2": -0.26}, "mean_basin_volumes_Å3": {"Cr": 10.3, "Ni": 11.5, "Ru": 14.8}}, "structure": {"cell": {"a": 5.033, "b": 5.05, "c": 7.32}, "sites": [["Cr", "2a", 0, 0, 0], ["Cr", "2d", 0.5, 0, 0.5], ["Ni", "2b", 0, 0.5, 0.5], ["Ni", "8k", 0.25, 0.25, 0.25], ["Ru", "2c", 0.5, 0.5, 0]], "relaxed_in": "r²SCAN", "starting_structure": "a calculated one from the Alexandria database"}, "ground_state": {"method": "r²SCAN", "program": "our DFT code", "energy_above_hull_meV_per_atom": 52, "magnetic_order": "ferrimagnetic"}, "notes_on_the_results": {"notes": ["The remaining notes are on the crystal's structure and ground state.", "The ground state leaves out spin–orbit coupling, which is strong on Ru, and can change or remove the moments, and with them the order and any gap."]}, "run_times": {"this_property": ["Our DFT code, r²SCAN single point with Bader charges (8 atoms, 10×10×10 k-mesh, spin-polarised): 32 s on 16 vCPUs (AMD EPYC)."]}}